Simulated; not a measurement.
{"formula": "K2ZnGe2O6", "space_group": "C222_1", "property": "Seebeck coefficient against doping and temperature", "of": {"carriers": "electrons"}, "method": {"name": "Boltzmann equation at a constant relaxation time, on r²SCAN's bands with spin–orbit coupling", "program": "The DFT code and BoltzTraP2 26.3.1", "known_error": "In our only tests with gaps over 1 eV in r²SCAN, on three oxides and TiCoSb, whose gaps reach 2.2 eV, it fell short of all 14 measured coefficients, typically by a third. Our checks add no k-points between the lines that a note describes, so a value can occasionally be off by several times what they show, above all where many bands cross near an edge, as in a supercell."}, "notes": ["Each mass is that of one parabolic band with as many electrons and the same conductivity or Seebeck coefficient.", "The values without an axis are for grains of all orientations side by side.", "While one sign of carrier conducts, the coefficient depends on how the relaxation time changes with energy, and not on its length. The second set of values has scattering in proportion to the density of states, which in doped crystals missed measurements by more, nearly always falling short, and sometimes had the wrong sign.", "The highest power factor is sought among the dopings of 10¹⁷ to 10²¹ per cm³ that give the coefficient the carriers' own sign, and leave the Fermi level within 0.5 eV of the gap.", "Doping only moves the Fermi level in the static crystal's bands, which is crude at 10²¹ per cm³. Phonon drag and polarons are left out, and whether the crystal can be so doped or so heated isn't calculated.", "The remaining notes are on the crystal's structure and ground state.", "The gap in r²SCAN is typically 20 to 30% too narrow, by our tests."], "caution": "Some of these results are doubtful; see the notes after them.", "structure": {"cell": {"a": 6.376, "b": 9.806, "c": 10.825}, "sites": [["K", "8c", 0.111, 0.1739, 0.0764], ["Zn", "4b", 0, 0.7989, 0.25], ["Ge", "8c", 0.1596, 0.4907, 0.8606], ["O", "4a", 0.5057, 0, 0], ["O", "4b", 0, 0.426, 0.25], ["O", "8c", 0.1199, 0.0918, 0.6178], ["O", "8c", 0.2121, 0.3232, 0.8224]], "relaxed_in": "r²SCAN", "starting_structure": "a calculated one from the Materials Project"}, "values": {"net_doping_per_cm3": [1e+18, 1e+19, 1e+20, 1e+21], "seebeck_coefficient_microvolt_per_K": {"300 K": [-382, -194, -59, null], "600 K": [-472, -278, -110, null], "900 K": [-526, -330, -150, null]}, "seebeck_coefficient_with_scattering_by_density_of_states_microvolt_per_K": {"300 K": [-337, -153, -36, null], "600 K": [-425, -232, -74, null], "900 K": [-476, -281, -107, null]}, "seebeck_coefficient_by_axis_microvolt_per_K": {"a": {"300 K": [-382, -194, -59, null], "600 K": [-473, -278, -110, null], "900 K": [-526, -330, -150, null]}, "b": {"300 K": [-382, -194, -59, null], "600 K": [-472, -278, -110, null], "900 K": [-526, -330, -150, null]}, "c": {"300 K": [-382, -193, -58, null], "600 K": [-472, -278, -110, null], "900 K": [-526, -330, -150, null]}}, "conductivity_over_relaxation_time_1e18_per_ohm_m_s": {"300 K": [0.066, 0.65, 6.2, null], "600 K": [0.064, 0.63, 6.1, null], "900 K": [0.062, 0.62, 6.0, null]}, "conductivity_over_relaxation_time_by_axis_1e18_per_ohm_m_s": {"a": {"300 K": [0.063, 0.62, 5.9, null], "600 K": [0.061, 0.6, 5.8, null], "900 K": [0.059, 0.59, 5.7, null]}, "b": {"300 K": [0.066, 0.65, 6.2, null], "600 K": [0.064, 0.63, 6.1, null], "900 K": [0.062, 0.62, 5.9, null]}, "c": {"300 K": [0.069, 0.68, 6.5, null], "600 K": [0.067, 0.66, 6.4, null], "900 K": [0.065, 0.65, 6.2, null]}}, "fermi_level_above_the_conduction_band_bottom_eV": {"300 K": [-0.05, 0.02, 0.18, null], "600 K": [-0.15, -0.03, 0.17, null], "900 K": [-0.28, -0.1, 0.14, null]}, "conductivity_mass_in_electron_masses": {"300 K": [0.43, 0.43, 0.46, null], "600 K": [0.44, 0.44, 0.46, null], "900 K": [0.46, 0.46, 0.47, null]}, "seebeck_mass_in_electron_masses": {"300 K": [0.42, 0.42, 0.43, null], "600 K": [0.42, 0.43, 0.43, null], "900 K": [0.43, 0.43, 0.44, null]}, "highest_power_factor_over_relaxation_time_1e10_W_per_m_K2_s": {"300 K": 2.7, "600 K": 7.4, "900 K": 13}, "doping_at_that_power_factor_per_cm3": {"300 K": 2e+19, "600 K": 7e+19, "900 K": 1e+20}, "seebeck_coefficient_at_that_power_factor_microvolt_per_K": {"300 K": -134, "600 K": -133, "900 K": -132}, "gap_of_these_bands_eV": 3.6}, "ground_state": {"method": "r²SCAN", "program": "dft", "energy_above_hull_meV_per_atom": 0, "magnetic_order": "none"}, "notes_on_the_results": {"notes": ["The bands have a gap of 3.60 eV, against a gap of 3.60 eV without spin–orbit coupling.", "Within 0.3 eV of their bottom, the conduction bands have minima at Γ (one valley).", "The sums count the calculated bands' states within 1.2 eV of the band edges, with BoltzTraP2's limit on the Fermi function's argument (fd._FD_XMAX) set to 60. For the second set, our script finds the mean squared velocity at each energy in bins of 0.005 meV, on up to eight randomly shifted k-meshes.", "BoltzTraP2 interpolated the bands from 396 k-points that symmetry leaves distinct, and misses further points near the edges by about 1 meV. The crystal's lattice planes lie up to 10.8 Å apart, so each k-point near a band edge was put on a line of 16 across the zone, at right angles to those planes. As a check, the sums were repeated with lines of half as many, and with a Fourier series that is smoother from one line to the next, each time with other random shifts. That changes the given tables of Seebeck coefficients and conductivities by 2% or less, with a coefficient's size taken as at least 86 μV/K and at most 500.", "A null Seebeck coefficient at one doping is where the Fermi level would lie over 0.5 eV beyond the gap, which wasn't calculated."]}, "run_times": {"this_property": ["r²SCAN+SOC single point with band energies, 3 runs (22 atoms, 32 k-points): from 35 s (bands at 25 k-points) to 62 s (bands at 47 k-points) on 16 vCPUs, summing to 2.4 min.", "r²SCAN+SOC single point with band energies, 2 runs (22 atoms, 32 k-points, bands at 159 k-points): 7.0 to 9.2 min each on 16 vCPUs (Intel Xeon).", "BoltzTraP2, band interpolation and Boltzmann transport, 3 runs (22 atoms, 32 bands): from 70 s to 89 s (both of those: 396 irreducible k-points) on 4 vCPUs (Intel Xeon), summing to 4.0 min.", "BoltzTraP2, band interpolation and search for valleys (22 atoms, 32 bands, 84 irreducible k-points): 2 s on 4 vCPUs (AMD EPYC).", "Together these used 5.2 vCPU-hours."]}}